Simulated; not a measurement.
{"formula": "YbGa2Ge3", "space_group": "Cmc2_1", "property": "electric field gradients and quadrupole couplings", "method": {"name": "r²SCAN", "program": "dft", "known_error": "In our tests on 74 crystals, 83 quadrupole couplings of various elements lay typically 10% from the measured ones, and within 25% four times in five, though small ones can be far off."}, "notes": ["The gradients are for atoms at rest. Vzz is the tensor's principal value of largest size. A coupling is the size of eQVzz/h, for the isotope's tabulated quadrupole moment Q (Stone, IAEA, INDC(NDS)-0833, 2021). A site's number counts its element's sites in the structure's order.", "Spin–orbit coupling is left out, which can move the gradients at and beside Yb. In our tests it moved some heavy elements' by next to nothing, and Bi's in Bi₂Se₃ by over half.", "The remaining notes are on the crystal's structure and ground state.", "r²SCAN binds trivalent Yb too weakly, by about 0.6 eV for each Yb atom beyond its usual error, and divalent YbCl₂ by 0.4, in our tests against measurement. It also puts Yb's filled 4f levels too high, which narrows the gap of a compound of divalent Yb or closes it."], "caution": "Some of these results are doubtful; see the notes after them.", "values": {"sites": {"Yb1": {"Vzz_1e21_V_per_m2": null}, "Yb2": {"Vzz_1e21_V_per_m2": null}, "Ga1": {"Vzz_1e21_V_per_m2": -3.56, "asymmetry": 0.51, "Vzz_axis": "along b (towards a neighbouring Ge)", "isotope": "69Ga", "quadrupole_coupling_size_MHz": 14.7, "highest_NQR_line_MHz": 7.68}, "Ga2": {"Vzz_1e21_V_per_m2": 1.3, "asymmetry": 0.1, "Vzz_axis": "at 62° to its shortest bond (to Ge)", "isotope": "69Ga", "quadrupole_coupling_size_MHz": 5.39, "highest_NQR_line_MHz": 2.7}, "Ga3": {"Vzz_1e21_V_per_m2": 5.73, "asymmetry": 0.03, "Vzz_axis": "along b (towards a neighbouring Ge)", "isotope": "69Ga", "quadrupole_coupling_size_MHz": 23.7, "highest_NQR_line_MHz": 11.9}, "Ga4": {"Vzz_1e21_V_per_m2": -6.81, "asymmetry": 0.76, "Vzz_axis": "along a", "isotope": "69Ga", "quadrupole_coupling_size_MHz": 28.2, "highest_NQR_line_MHz": 15.4}, "Ge1": {"Vzz_1e21_V_per_m2": -4.19, "asymmetry": 0.62, "isotope": "73Ge", "quadrupole_coupling_size_MHz": 19.8, "highest_NQR_line_MHz": 3.2}, "Ge2": {"Vzz_1e21_V_per_m2": 9.09, "asymmetry": 0.82, "isotope": "73Ge", "quadrupole_coupling_size_MHz": 43.1, "highest_NQR_line_MHz": 6.77}, "Ge3": {"Vzz_1e21_V_per_m2": -4.87, "asymmetry": 0.93, "isotope": "73Ge", "quadrupole_coupling_size_MHz": 23.1, "highest_NQR_line_MHz": 3.56}, "Ge4": {"Vzz_1e21_V_per_m2": 9.41, "asymmetry": 0.62, "isotope": "73Ge", "quadrupole_coupling_size_MHz": 44.6, "highest_NQR_line_MHz": 7.2}, "Ge5": {"Vzz_1e21_V_per_m2": -9.11, "asymmetry": 0.02, "isotope": "73Ge", "quadrupole_coupling_size_MHz": 43.2, "highest_NQR_line_MHz": 7.2}, "Ge6": {"Vzz_1e21_V_per_m2": 8.43, "asymmetry": 0.22, "isotope": "73Ge", "quadrupole_coupling_size_MHz": 40.0, "highest_NQR_line_MHz": 6.64}}}, "structure": {"cell": {"a": 4.178, "b": 23.065, "c": 10.66}, "sites": [["Yb", "4a", 0, 0.0181, 0], ["Yb", "4a", 0, 0.301, 0.1845], ["Ga", "4a", 0, 0.1136, 0.4989], ["Ga", "4a", 0, 0.1511, 0.1271], ["Ga", "4a", 0, 0.2505, 0.8713], ["Ga", "4a", 0, 0.4852, 0.7454], ["Ge", "4a", 0, 0.0697, 0.2769], ["Ge", "4a", 0, 0.1406, 0.8938], ["Ge", "4a", 0, 0.222, 0.4787], ["Ge", "4a", 0, 0.294, 0.6587], ["Ge", "4a", 0, 0.4129, 0.3333], ["Ge", "4a", 0, 0.4281, 0.0945]], "relaxed_in": "r²SCAN", "starting_structure": "a measured one from the Crystallography Open Database"}, "ground_state": {"method": "r²SCAN", "program": "dft", "energy_above_hull_meV_per_atom": 0, "magnetic_order": "none"}, "notes_on_the_results": {"notes": ["In 10²¹ V/m², Vzz comes out as −6.05 (asymmetry 0.00) at Yb1 and −5.88 (asymmetry 0.80) at Yb2. That isn't given as a value, since the f shell may be partly filled, and this calculation can't be relied on for which of its orbitals are filled.", "By Löwdin's projections, Ga1's p orbital along the axis of Vzz holds 0.73 electrons, and the two across it 0.63 each on average; Ga3's p orbital along the axis of Vzz holds 0.61 electrons, and the two across it 0.73 each on average; Ga4's p orbital along the axis of Vzz holds 0.75 electrons, and the two across it 0.64 each on average. These counts move charge from anions to cations, so they compare only between sites with like neighbours, and to about 0.03 electron. In our tests an imbalance of under 0.2 electron followed the gradient poorly.", "At Ge1, Ge2, Ge3, Ge4, Ge5 and Ge6, a coarser mesh of k-points may change the gradient by up to a quarter, or by 0.04 × 10²¹ V/m² where it is small.", "Where the asymmetry is near 1, Vzz's sign and axis say little.", "The remaining notes are on the crystal's structure and ground state.", "Spin–orbit coupling takes the ground state's density of states at the Fermi level from 0.18 to 1.07 per eV per atom. So large a change may come from a sharp peak, and is then unreliable."]}, "run_times": {"this_property": ["r²SCAN single point with electric field gradients, 2 runs (24 atoms): 2.5 min (192 k-points) and 3.2 min (360 k-points) on 16 vCPUs (Intel Xeon).", "r²SCAN single point (24 atoms, 192 k-points): 66 s on 16 vCPUs (AMD EPYC).", "Together these used 1.8 vCPU-hours."]}}